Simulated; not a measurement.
{"formula": "Ag3AsS4", "space_group": "I-42m", "property": "shifts of the vibrations at Γ with pressure", "method": {"name": "harmonic modes at Γ, from force constants by perturbation theory in r²SCAN, in cells with 2% less and more volume, with the shape and atoms relaxed", "program": "The DFT code, with our own scripts for the modes and their slopes", "known_error": "In our tests on 14 insulators without moments, half of 62 measured slopes, all under 10 cm⁻¹ per GPa, were met within 0.4, and nine in ten within 1.1."}, "notes": ["A Grüneisen parameter is −d ln ν/d ln V, and a slope is that times the frequency over the bulk modulus, both at zero pressure and 0 K.", "A line whose frequency is imaginary or zero is given no shift.", "Under 50 cm⁻¹ neither a Grüneisen parameter nor a slope counts as a value, since a small error in the forces can change them much.", "In our tests, two codes' Grüneisen parameters differed by up to 0.15 for lines above 170 cm⁻¹, and mostly by up to 0.4 for those from 90 to 150, and none under 90 was compared. For a line near 90 cm⁻¹ that pressure softens fast, they were −5.9 and −4.4.", "Polar modes are taken at their transverse frequencies.", "A negative frequency is an imaginary one.", "The remaining notes are on the crystal's structure and ground state.", "r²SCAN puts Cu's and Ag's filled d levels too high, so such a compound's gap is typically 0.6 to 1.1 eV too narrow, and can close."], "caution": "Some of these results are doubtful; see the notes after them.", "structure": {"cell": {"a": 5.726, "c": 11.098}, "sites": [["Ag", "2a", 0, 0, 0], ["Ag", "4d", 0, 0.5, 0.25], ["As", "2b", 0, 0, 0.5], ["S", "8i", 0.222, 0.222, 0.3851]], "relaxed_in": "r²SCAN", "starting_structure": "a calculated one from the Open Quantum Materials Database"}, "values": {"highest_mode_slope_cm-1_per_GPa": 7.1, "highest_mode_gruneisen_parameter": 1.12, "least_gruneisen_parameter_of_modes_from_50_cm-1": 0.96, "modes": [{"frequency_cm-1": -7, "symmetry": "E", "allowed_in": "Raman and infrared", "gruneisen_parameter": null, "slope_cm-1_per_GPa": null, "kinetic_energy_and_motion": "Ag 86%"}, {"frequency_cm-1": 45, "symmetry": "B1", "allowed_in": "Raman", "gruneisen_parameter": null, "slope_cm-1_per_GPa": null, "kinetic_energy_and_motion": "Ag 91%"}, {"frequency_cm-1": 57, "symmetry": "B2", "allowed_in": "Raman and infrared", "gruneisen_parameter": 1.5, "slope_cm-1_per_GPa": 1.5, "kinetic_energy_and_motion": "Ag 86%"}, {"frequency_cm-1": 62, "symmetry": "E", "allowed_in": "Raman and infrared", "gruneisen_parameter": 1.2, "slope_cm-1_per_GPa": 1.2, "kinetic_energy_and_motion": "Ag 85%"}, {"frequency_cm-1": 117, "symmetry": "E", "allowed_in": "Raman and infrared", "gruneisen_parameter": 2.7, "slope_cm-1_per_GPa": 5.5, "kinetic_energy_and_motion": "Ag 48%, As 27%, S 25%"}, {"frequency_cm-1": 133, "symmetry": "B2", "allowed_in": "Raman and infrared", "gruneisen_parameter": 2.2, "slope_cm-1_per_GPa": 5.1, "kinetic_energy_and_motion": "Ag 48%, As 28%, S 23%"}, {"frequency_cm-1": 209, "symmetry": "E", "allowed_in": "Raman and infrared", "gruneisen_parameter": 2.34, "slope_cm-1_per_GPa": 8.6, "kinetic_energy_and_motion": "S 86%; turns AsS₄ groups"}, {"frequency_cm-1": 220, "symmetry": "B2", "allowed_in": "Raman and infrared", "gruneisen_parameter": 0.96, "slope_cm-1_per_GPa": 3.7, "kinetic_energy_and_motion": "S 83%; bends AsS₄ groups"}, {"frequency_cm-1": 225, "symmetry": "A2", "allowed_in": "neither Raman nor infrared", "gruneisen_parameter": 1.91, "slope_cm-1_per_GPa": 7.5, "kinetic_energy_and_motion": "S 100%; turns AsS₄ groups"}, {"frequency_cm-1": 228, "symmetry": "E", "allowed_in": "Raman and infrared", "gruneisen_parameter": 1.16, "slope_cm-1_per_GPa": 4.6, "kinetic_energy_and_motion": "S 78%, As 16%; bends AsS₄ groups"}, {"frequency_cm-1": 240, "symmetry": "A1", "allowed_in": "Raman", "gruneisen_parameter": 1.47, "slope_cm-1_per_GPa": 6.2, "kinetic_energy_and_motion": "S 100%; bends AsS₄ groups"}, {"frequency_cm-1": 269, "symmetry": "B1", "allowed_in": "Raman", "gruneisen_parameter": 1.62, "slope_cm-1_per_GPa": 7.6, "kinetic_energy_and_motion": "S 91%; bends AsS₄ groups"}, {"frequency_cm-1": 341, "symmetry": "A1", "allowed_in": "Raman", "gruneisen_parameter": 1.01, "slope_cm-1_per_GPa": 6.0, "kinetic_energy_and_motion": "S 100%; stretches As–S symmetrically"}, {"frequency_cm-1": 357, "symmetry": "E", "allowed_in": "Raman and infrared", "gruneisen_parameter": 1.15, "slope_cm-1_per_GPa": 7.2, "kinetic_energy_and_motion": "S 67%, As 33%; stretches As–S antisymmetrically"}, {"frequency_cm-1": 361, "symmetry": "B2", "allowed_in": "Raman and infrared", "gruneisen_parameter": 1.12, "slope_cm-1_per_GPa": 7.1, "kinetic_energy_and_motion": "S 65%, As 35%; stretches As–S antisymmetrically"}], "bulk_modulus_GPa": 57, "percent_change_of_axes_for_1_percent_of_volume": {"a": 0.33, "c": 0.34}}, "ground_state": {"method": "r²SCAN", "program": "dft", "energy_above_hull_meV_per_atom": 10, "magnetic_order": "none"}, "notes_on_the_results": {"notes": ["The lowest frequency is too near zero to tell whether the crystal would distort, since for such a vibration a real one under 31 cm⁻¹ can't be told from an imaginary one.", "Its harmonic spectrum, by frozen waves, leaves it unsettled whether any mode is imaginary. The lowest came out at 7i cm⁻¹ at Γ.", "The remaining notes are on the crystal's structure and ground state.", "The crystal lies 10 meV per atom above another structure of this formula, a measured one (COD 1509825) in space group Pmn2_1."]}, "run_times": {"this_property": ["r²SCAN relaxation in a fixed cell, 5 runs (8 atoms, 200 k-points): from 12 s to 27 s (both of those: 1 step) on 4 vCPUs (AMD EPYC), summing to 2.0 min.", "r²SCAN DFPT Γ-point phonons with their ground state, 4 runs (8 atoms): from 56 s (200 k-points) to 3.5 min (864 k-points) on 16 vCPUs, summing to 7.5 min.", "Together these used 2.1 vCPU-hours."]}}